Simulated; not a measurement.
{"formula": "Y2RuIr3Ge4", "space_group": "P-4m2", "property": "Bader charges", "method": {"name": "r²SCAN, with Bader's analysis of the density", "program": "our DFT code", "known_error": "In our tests on over 100 crystals, our DFT code's and VASP's mean charges of an element differed by 0.01 e in the median, and by about 0.3 e at most, in perchlorates, where our DFT code's match a calculation with all the electrons."}, "notes": ["Sites are numbered by element in the order of the structure's list, and are given only where an element's atoms differ by 0.05 e or more.", "A Bader charge is not an oxidation state: in a salt it's usually smaller, and in an alloy it also counts how the atoms share the space.", "Our own script averages the atoms' charges, and gives any maximum of the density on a bond between two like atoms of a non-metal or metalloid to those atoms.", "Electrons between the atoms, as in an electride, count as an atom's unless the density has a maximum there.", "The values leave out spin–orbit coupling."], "structure": {"cell": {"a": 4.247, "c": 9.834}, "sites": [["Y", "2g", 0, 0.5, 0.2489], ["Ru", "1a", 0, 0, 0], ["Ir", "1b", 0.5, 0.5, 0], ["Ir", "2g", 0, 0.5, 0.6278], ["Ge", "1c", 0.5, 0.5, 0.5], ["Ge", "1d", 0, 0, 0.5], ["Ge", "2g", 0, 0.5, 0.8736]], "relaxed_in": "r²SCAN", "starting_structure": "a calculated one from the Alexandria database"}, "values": {"mean_charges_e": {"Y": 1.83, "Ru": -0.56, "Ir": -1.35, "Ge": 0.24}, "charges_of_unlike_sites_e": {"Ir1": -1.13, "Ir2": -1.47, "Ge1": 0.31, "Ge2": 0.31, "Ge3": 0.17}, "mean_basin_volumes_Å3": {"Y": 15.2, "Ru": 18.9, "Ir": 23.1, "Ge": 14.7}}, "ground_state": {"method": "r²SCAN", "program": "our DFT code", "energy_above_hull_meV_per_atom": 35, "magnetic_order": "none"}, "run_times": {"this_property": ["Our DFT code, r²SCAN single point with Bader charges (10 atoms, 486 k-points): 50 s on 4 vCPUs (AMD EPYC)."]}}